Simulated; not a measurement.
{"formula": "Na4Ca2TiP4", "space_group": "Cc", "property": "electric field gradients and quadrupole couplings", "method": {"name": "r²SCAN", "program": "dft", "known_error": "In our tests on 74 crystals, 83 quadrupole couplings of various elements lay typically 10% from the measured ones, and within 25% four times in five, though small ones can be far off."}, "notes": ["The gradients are for atoms at rest. Vzz is the tensor's principal value of largest size. A coupling is the size of eQVzz/h, for the isotope's tabulated quadrupole moment Q (Stone, IAEA, INDC(NDS)-0833, 2021). A site's number counts its element's sites in the structure's order.", "The remaining notes are on the crystal's structure and ground state.", "The gap in r²SCAN is typically 20 to 30% too narrow, by our tests."], "caution": "Some of these results are doubtful; see the notes after them.", "values": {"sites": {"Na1": {"Vzz_1e21_V_per_m2": -1.11, "asymmetry": 0.94, "Vzz_axis": "at 17° to its shortest bond (to P)", "isotope": "23Na", "quadrupole_coupling_size_MHz": 2.79, "highest_NQR_line_MHz": 1.59}, "Na2": {"Vzz_1e21_V_per_m2": -0.49, "asymmetry": 0.79, "Vzz_axis": "at 81° to its shortest bond (to P)", "isotope": "23Na", "quadrupole_coupling_size_MHz": 1.24, "highest_NQR_line_MHz": 0.68}, "Na3": {"Vzz_1e21_V_per_m2": 0.94, "asymmetry": 0.83, "Vzz_axis": "at 88° to its shortest bond (to P)", "isotope": "23Na", "quadrupole_coupling_size_MHz": 2.35, "highest_NQR_line_MHz": 1.31}, "Na4": {"Vzz_1e21_V_per_m2": 1.06, "asymmetry": 0.58, "Vzz_axis": "at 86° to its shortest bond (to P)", "isotope": "23Na", "quadrupole_coupling_size_MHz": 2.67, "highest_NQR_line_MHz": 1.41}, "Ca1": {"Vzz_1e21_V_per_m2": -1.8, "asymmetry": 0.24, "isotope": "43Ca", "quadrupole_coupling_size_MHz": 1.78, "highest_NQR_line_MHz": 0.379}, "Ca2": {"Vzz_1e21_V_per_m2": -2.07, "asymmetry": 0.55, "isotope": "43Ca", "quadrupole_coupling_size_MHz": 2.04, "highest_NQR_line_MHz": 0.423}, "Ti": {"Vzz_1e21_V_per_m2": 1.02, "asymmetry": 0.83, "isotope": "49Ti", "quadrupole_coupling_size_MHz": 6.1, "highest_NQR_line_MHz": 1.21}, "P1": {"Vzz_1e21_V_per_m2": -2.3, "asymmetry": 0.28}, "P2": {"Vzz_1e21_V_per_m2": -2.01, "asymmetry": 0.32}, "P3": {"Vzz_1e21_V_per_m2": -2.87, "asymmetry": 0.27}, "P4": {"Vzz_1e21_V_per_m2": -3.69, "asymmetry": 0.34}}}, "structure": {"cell": {"a": 9.185, "b": 15.921, "c": 7.131, "beta": 91.99}, "sites": [["Na", "4a", 0, 0.0705, 0], ["Na", "4a", 0.0916, 0.2324, 0.6922], ["Na", "4a", 0.0933, 0.4271, 0.5472], ["Na", "4a", 0.3002, 0.3595, 0.0231], ["Ca", "4a", 0.291, 0.0277, 0.6908], ["Ca", "4a", 0.4996, 0.2354, 0.6995], ["Ti", "4a", 0.2988, 0.1667, 0.3041], ["P", "4a", 0.0026, 0.4071, 0.933], ["P", "4a", 0.0849, 0.094, 0.3955], ["P", "4a", 0.2913, 0.306, 0.4122], ["P", "4a", 0.3009, 0.161, 0.9698]], "relaxed_in": "r²SCAN", "starting_structure": "a guess, made by putting other elements into another crystal's structure, and relaxing or resizing it with learned potentials"}, "ground_state": {"method": "r²SCAN", "program": "dft", "energy_above_hull_meV_per_atom": 0, "magnetic_order": "none"}, "notes_on_the_results": {"notes": ["Where the asymmetry is near 1, Vzz's sign and axis say little."]}, "run_times": {"this_property": ["r²SCAN single point with electric field gradients (22 atoms, 80 k-points): 11 s on 16 vCPUs (AMD EPYC)."]}}